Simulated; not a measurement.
{"step": "cyclo[C(CH)CCHCHCH]* → CHCCHCHCHC*", "face": "Pt(111)", "about": "Part of a network of reactions for the thermal atomic layer deposition of Pt on itself. The slab was cut from the crystal at rev-vdW-DF2's lattice (a = 3.954 Å), and is 6.8 Å thick, with its lowest 50% of atoms held. In rev-vdW-DF2's tests of this slab with Cl, CO and an adatom, a finer k-mesh than the energies' moved an energy of adsorption by up to 0.02 eV (1.5%), a wider cell (where the site was the same) by 0.03 eV (1.7%), and more held layers by 0.04 eV (2.7%), where the percentages are of those energies' mean size.", "method": "Plane-wave PAW DFT in our DFT code. rev-vdW-DF2 made the structures and vibrations, from starts that learned potentials proposed, and r²SCAN+rVV10, optB88-vdW and RPBE are single points on those structures. optB88-vdW is close kin to rev-vdW-DF2, so their agreement shows little, and RPBE has no dispersion, so it binds large fragments too weakly. A star marks what is adsorbed. Each fragment is alone in its cell on a clean face, where a film that grows is crowded and rough. Energies are electronic, with no zero-point energy unless they say so. The slab is Pt76, with its lowest 38 atoms held, in a cell of 1.29 nm² by 25 Å, with a dipole correction. Its k-mesh is 2×2 shifted for structures and 3×3 shifted for energies, which are extrapolated from a Gaussian smearing of 0.2 eV. Each energy had a search for lower electronic states. rev-vdW-DF2's also tested for a magnet, and the other methods have spin only where it found one. Wavenumbers are with the slab held still, so by the reduced mass the stretch of a bond to one of its atoms is too low, by up to about half where that atom is much the lighter. Reactants and products are each at their lowest found, and apart, from runs that aren't among those timed here. Atoms count as bonded within 1.22 times the sum of their covalent radii plus 0.1 Å, and hollows of different stacking aren't told apart.", "search": "The learned potential PET-MAD began 18 scans and 40 guesses with the bonds half made, and refined the lowest, which it also tried at 24 other places. Another learned potential climbed from 32 copies of the lowest tops. DFT tried 2 of the lowest paths, and a lower one may exist. Moves between sites and conformers are taken to be faster than the step. One calculator jumped between all these structures, which is the likely cause of any warning on its trajectory's energy.", "known_errors": ["Against 15 barriers of small molecules on Ru, Rh, Ir and NiAl, derived from measurements (three are those of functionals that match molecular beams, one of them RPBE), the mean absolute error was 0.41 eV (46% of the mean size) in rev-vdW-DF2, 0.50 (55%) in r²SCAN+rVV10, 0.35 (39%) in optB88-vdW and 0.16 (18%) in RPBE. On average rev-vdW-DF2 put the 7 from the gas 0.56 eV (77%) too low, the 5 splittings on the surface 0.29 eV (31%) too low and the 3 recombinations 0.28 eV (22%) too high. In rev-vdW-DF2, 29 differences between them of over 0.2 eV (0.87 on average) were 58% off, and 86% had the right sign. So rev-vdW-DF2 missed our pass mark (0.2 eV and 25%, with differences under 50% off and 85% right in sign). RPBE met it. Trends between faces are barely tested. No measured case had a halogen, a precursor or a large ligand, or was on Mo or a silicide.", "A random 162 steps were searched again on PET-MAD alone, about three times as hard and from another seed. In rev-vdW-DF2 its top was over 0.1 eV lower (about 14% of a typical barrier) in 24, and that much higher in 11. Only 10 of the lower ones were converged saddles that lead to the products, and those were at most 0.5 eV lower.", "As a test of the program alone, VASP made r²SCAN+rVV10 single points on the same structures for 1099 steps of smaller fragments without spin. Its barriers differed from our DFT code's by a mean 0.004 eV (0.6% of their mean size), and by at most 0.03."], "outcome": "The top is a saddle that was converged on DFT's forces, with a negative curvature along its mode. DFT relaxations from its two sides gave the structures before and after it. Those could stop at 0.05 eV/Å, so either may be a shelf and no true minimum.", "top_above_the_reactants_eV": {"rev-vdW-DF2": 0.99, "r²SCAN+rVV10": 1.03, "optB88-vdW": 1.01, "RPBE": 0.97, "range": "0.06 eV, 6% of their mean size (0.04 eV without RPBE)"}, "reaction_energy_eV": {"rev-vdW-DF2": -0.51, "r²SCAN+rVV10": -0.51, "optB88-vdW": -0.55, "RPBE": -0.69, "range": "0.18 eV, 32% of their mean size (0.04 eV without RPBE)", "signs": "agree"}, "rates": {"about": "By transition-state theory, at kT/h over the highest in free energy of the top and the two sides, with no tunnelling, diffusion or count of equivalent paths. Where two fragments meet, a constant is per site, and is to be multiplied by both coverages. The adsorbate's atoms vibrate harmonically on a rigid slab, with imaginary modes and those under 50 cm⁻¹ raised to that, which understates the entropy of what is loosely bound.", "°C": [200, 300, 400], "forward": {"rev-vdW-DF2_zero_point_change_to_the_top_eV": -0.08, "rev-vdW-DF2_prefactor_over_the_top_at_300_°C_per_s": "1.7e+13", "log10_rate_constant_per_s": {"rev-vdW-DF2": [3.4, 5.2, 6.5], "r²SCAN+rVV10": [3.0, 4.9, 6.2], "optB88-vdW": [3.2, 5.0, 6.3], "RPBE": [3.6, 5.4, 6.6], "range": [0.6, 0.5, 0.4], "range_without_RPBE": [0.4, 0.3, 0.3]}}, "backward": {"rev-vdW-DF2_zero_point_change_to_the_top_eV": -0.08, "rev-vdW-DF2_prefactor_over_the_top_at_300_°C_per_s": "8.8e+12", "log10_rate_constant_per_s": {"rev-vdW-DF2": [-2.2, 0.5, 2.4], "r²SCAN+rVV10": [-2.7, 0.1, 2.1], "optB88-vdW": [-2.9, 0.0, 1.9], "RPBE": [-3.9, -0.9, 1.2], "range": [1.7, 1.4, 1.2], "range_without_RPBE": [0.7, 0.5, 0.5]}}}, "in_rev-vdW-DF2": {"apart": {"cyclo[C(CH)CCHCHCH]*": "C to 2 Pt (×2); C to 1 Pt (×2)", "CHCCHCHCHC*": "C to 3 Pt; C to 1 Pt; C to 2 Pt"}, "along_the_path": {"before": {"eV_against_the_top_on_the_structures_mesh": -0.98, "parting_C3–C4_Å": 1.47, "bonded": "C to 2 Pt (×2); C to 1 Pt (×2)"}, "top": {"eV_against_the_top_on_the_structures_mesh": 0.0, "parting_C3–C4_Å": 2.02, "bonded": "C to 2 Pt; C to 1 Pt (×2); C to 3 Pt"}, "after": {"eV_against_the_top_on_the_structures_mesh": -1.12, "parting_C3–C4_Å": 2.73, "bonded": "C to 2 Pt; C to 1 Pt; C to 3 Pt"}}, "at_the_top": {"bonds_to_the_slab_Å": {"C1–Pt(s)": [2.08, 2.17], "C3–Pt(s)": [2.08], "C4–Pt(s)": [1.94, 2.12, 2.23], "C5–Pt(s)": [2.27]}, "own_bonds_Å": {"C1–C3": 1.41, "C4–C5": 1.43, "C5–C7": 1.45, "C3–C9": 1.43, "C7–C9": 1.37}, "bader_charge_e": -0.19, "bader_charges_e": {"C1": -0.13, "C3": -0.11, "C4": -0.23, "C5": -0.03, "C7": 0.0, "C9": 0.01}, "work_function_eV": {"clean": 5.95, "with_it": 5.06}, "d_band_centre_of_the_bonded_atoms_when_clean_eV": -2.18, "largest_move_of_a_slab_atom_Å": 0.21, "wavenumbers_cm-1": "486i 102 160 236 255 281 339 419 458 521 586 631 717 734 760 792 893 956 1014 1065 1101 1126 1273 1292 1379 1454 2989 3044 3078 3119", "structure_Å": "C1 0.00 0.00 1.68; H2 0.37 -0.62 2.51; C3 -0.84 1.10 1.91; C4 -0.44 2.95 1.22; C5 -1.14 3.70 2.21; H6 -0.72 4.64 2.59; C7 -1.91 2.87 3.12; H8 -2.53 3.30 3.90; C9 -1.66 1.52 3.01; H10 -2.05 0.79 3.72; Pt(s) -0.95 -1.23 0.17; Pt(s) 1.33 0.37 0.12; Pt(s) -1.41 1.55 -0.03; Pt(s) 1.10 3.23 0.06; Pt(s) -1.73 4.42 0.15"}}, "run_times": ["a search for a fragment's poses with the learned potential PET-MAD (86 atoms): 1,208 s on 16 vCPUs (Intel Xeon).", "a search for a step's saddles with the learned potential PET-MAD (86 atoms): 690 s on 16 vCPUs (Intel Xeon).", "rev-vdW-DF2 search for a saddle and its ends in our DFT code, with the learned potential PET-MAD choosing the steps (86 atoms): 1,617 s on 16 vCPUs (Intel Xeon).", "rev-vdW-DF2 relaxation of a slab in our DFT code (76 atoms): 85 s on 16 vCPUs (Intel Xeon).", "rev-vdW-DF2 single point on a slab in our DFT code, with a search for lower electronic states, 3 runs (76 to 86 atoms): 26 to 482 s each on 16 vCPUs (AMD EPYC).", "r²SCAN+rVV10 single point on a slab in our DFT code, with a search for lower electronic states, 2 runs (76 to 86 atoms): 201 to 242 s each on 16 vCPUs (AMD EPYC).", "optB88-vdW single point on a slab in our DFT code, with a search for lower electronic states, 2 runs (76 to 86 atoms): 106 to 167 s each on 16 vCPUs (AMD EPYC, Intel Xeon).", "RPBE single point on a slab in our DFT code, with a search for lower electronic states, 2 runs (76 to 86 atoms): 79 to 88 s each on 16 vCPUs (AMD EPYC, Intel Xeon).", "searches for saddles and their ends with a learned potential, and not DFT (86 atoms): 18 s on one shared H100.", "rev-vdW-DF2 force constants of an adsorbate by finite differences in our DFT code, 2 runs (86 atoms): 849 to 1,058 s each on 16 vCPUs (Intel Xeon)."]}